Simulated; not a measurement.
{"film": "amorphous In–Al–Zn oxide (In:Al:Zn = 3:1:2)", "defect": "one added H", "series": "Added H atoms in amorphous In–Al–Zn oxide (In:Al:Zn = 3:1:2), from site to site", "method": "Plane-wave PAW DFT in our DFT code, at the one k-point (¼, ¼, ¼) and at the film's own fixed lattice. r²SCAN found the structures, with the middle of a smooth cutoff at 330 eV in the searches and then at 540 eV. HSE06, DD-PBE0 and HISS are single points at those structures, at 510 eV. DD-PBE0 has 1/ε∞ = 0.274 of exact exchange, by the film's calculated ε∞, and HISS is a double range-separated hybrid. An even number of electrons was relaxed without spin, and then tested for a lower magnetic state in r²SCAN, but in the hybrids only at saddles with a narrow gap. \"HSE06, relaxed\" is no single point, but has each structure converged again in HSE06. At each charge DFT relaxed starting structures about the site, and for a full shell that stayed there a learned potential proposed more. The lowest form at the site was taken, which needn't be the lowest in the cell. Where hops were searched, it then settled, step by step, into any lower minimum that it reaches with its electrons kept, either over less than 0.2 eV or, if that minimum is no hop away, by a way no higher than its lowest hop. Values are for the settled form unless they say otherwise. H was searched throughout one sphere, of radius 3.5 Å about an O, so its forms lie at different places. At +1 it's a hydroxyl. At −1 it was searched as H⁻ on metal, and separately as a hydroxyl beside two electrons that metals trap within 4.2 Å of the H, and a level takes the lower of those in each method unless it says otherwise. That second search mostly began by drawing two metals together as the O between them made way, or by making room for a lone pair on any Sn, Sb or Ge. It had no learned potential, hops or settling, so how fast its form arises is unknown, and charge 0 wasn't started from it. A hop moves an O or H by over 1.5 Å to another site, or changes what an H is bonded to. It keeps any trapped electrons at every minimum and saddle on its way, and in r²SCAN has a barrier back of at least 0.15 eV. Its barrier is r²SCAN's highest saddle over the start, with no zero-point energy or correction for images. Where it has several, those within 0.1 eV of that one were tested too, and some lower ones, as where its prefactor is large. Its rate adds the waiting time over any of them that lengthens the wait by a quarter or more in some method. An untested one may still be the slowest. A rate is along that one way, and counts no time in any minimum but the start. A hop's end may fall further. A single hop may be undone, so these aren't the activation energies of diffusion. Climbing-image nudged elastic bands (NEBs) ran towards the likeliest neighbouring minima. A saddle was sought at each hump, and any that converged was relaxed down both sides, until saddles, or NEBs with no hump, joined the two ends, or a few rounds had run. The lowest hops found are given, with each sort of end in turn. Rates are from harmonic transition-state theory with quantum modes and no thermal expansion, times Skodje and Truhlar's tunnelling factor for a parabolic barrier. A prefactor is one saddle's rate divided by exp(−barrier/kT), so it includes the zero-point energy, which the barrier leaves out. Every method's rate has r²SCAN's prefactor, in which any other mode within 15 cm⁻¹ of zero counts as 15. The modes are the whole cell's, at the lower cutoff. Structures and charges are r²SCAN's. A metal counts as bonded to O and to H within 2.65 and 2.45 Å for In, 2.35 and 2.2 Å for Al and 2.5 and 2.25 Å for Zn. A bond to O is broken or made if it passes that by 0.15 Å on both sides. Coordinates are in Å from the O, the vacant site, the H or the middle of two H.", "film's_making": "The film is modelled by 6 cubic and periodic cells of 154 atoms, with no surface and no hydrogen of their own. They're fully oxidised (In at +3, Al at +3, Zn at +2), so no cation dopes them, and they have no carriers. A learned potential cooled each from a melt, at 30 K/ps from 1,900 to 700 K, at no pressure. Its cations began mixed at random, and cells so small can't show whether they would separate. r²SCAN relaxed the cells to zero pressure, though a cube keeps a shear stress, mostly of 1 to 2 GPa, and aged them: it put a vacancy (neutral, and +2) or a proton at each O, or a hydride beside each metal atom, relaxed, undid that and relaxed again, and kept forms that were over 0.04 eV lower with no O–O or metal–metal bond. A wider search can still find lower ones. A sputtered or ALD film isn't made so, and its structure may differ.", "known_errors": "A random sample of defects was repeated, across some tens of amorphous oxides of In or Sn with various other cations. At the same structures, 55 r²SCAN barriers differed in VASP by 0.04 eV (root mean square; 5% of their mean). Against the RPA at the same structures, 227 barriers differed by 14% of their mean in r²SCAN, 8% in HSE06, 7% in DD-PBE0 and 18% in HISS (root mean squares). On average r²SCAN's were 7% lower, and HISS's 7% higher. The following tests are of the same methods in amorphous In–Ga–Zn oxides, and not in this film. At 34 sites r²SCAN's search was repeated with twice the effort and another seed. Of their 50 lowest barriers, 37 stayed within 0.05 eV. The rest moved by a median of 24%, and three several-fold, mostly as the defect began in another form. At the full cutoff and with opposite finite differences, 12 hops' r²SCAN prefactors moved by 0.08 of a decade (root mean square; 20%), but the harmonic approximation itself wasn't tested. Converged again in cells eight times as large, in r²SCAN at the lower cutoff, 61 barriers moved by 0.10 eV (root mean square; 12% of their mean), and most where the defect rearranges the film widely. Nine more had saddles whose filled level lay over r²SCAN's conduction edge or within 0.3 eV of it, and at least four of those ionised. Even with their electrons kept at the defect, the nine fell by 25% on average (17% in HSE06 at those structures), and two by over 75%. ", "lab_check": "Nothing that this method gives for defects in this film has been checked against measurements. Against six measured amorphous oxides with Sn or Mg, HSE06's gaps were on average 31% too narrow, and HISS's and DD-PBE0's 12 and 15% off (root mean squares). What follows is of the same method in oxides of In, Ga and Zn alone. We found no measurement of single hops in a film, or of H⁻'s, so only H⁺'s long-range diffusion was tested. For H⁺ in crystalline In₂O₃, HSE06's diffusivity at 450 °C was 6 times the measured one, within our bar of 30 times, but its activation energy was 44% (0.21 eV) too high, which misses our bar of 25%. In amorphous InGaZnO₄, HSE06's diffusivity (a geometric mean of eight cells) was off from four measured ones by a factor of 12 (from the logarithms' root mean square), within the bar of 30, being about 12 times too low at 100 °C and 19 times too high at 400. Its activation energy was 54% (0.44 eV) over the slope through those four, which misses the bar of 25%, and the other methods' were 46 to 68% over. The search was widened after the first comparison, in which HSE06 had a factor of 14 and 61%. The four are from one study, by way of a later paper's figure, of films rich in H whose ratio we took to be 1:1:1, and don't lie on one line: deuterium's slope up to 200 °C is 0.89 eV, and H's from 300 °C is 1.29. In crystalline ZnO, where we set no bar as measured slopes disagree, HSE06's diffusivity at 300 °C was about 85 times two measured ones, which traps may lower. Models of films' anneals and transistors' drift that were built on like calculations have missed their tests against measurements.", "cell": {"atoms": "In33 Al11 Zn22 O88", "side_Å": 12.54, "film's_density_g/cm³": 5.88}, "site": "cell 2, site 83, an O that was chosen at random, apart from its cell's others", "charges": [{"charge": "+1", "start": {"hydrogen_is": "a hydroxyl", "hydrogen": [{"nearest_O_Å": 0.99, "next_O_Å": 1.75, "between_those_O_Å": 2.73, "nearest_O's_metals": "Zn at 2.04 Å (5 O), In at 2.22 Å (6 O), In at 2.26 Å (5 O)", "Bader_charge_e": 0.61}]}, "search": "15 relaxations at neighbouring places, 44 NEBs and 55 saddles", "hops": [{"hop": "the proton moves to another O", "saddles_on_the_way": 2, "at_the_highest": "H turns on its O", "H_moves_Å": [3.61], "film's_change": {"furthest_move": "Zn by 1.28 Å", "move_over_0.5_Å": "2 Zn and 2 O", "bonds_broken": "2 Zn–O", "bonds_made": "1 In–O and 2 Zn–O"}, "saddle": {"its_unstable_mode_moves_most": "H", "hydrogen": [{"nearest_O_Å": 0.971, "next_O_Å": 1.89, "between_those_O_Å": 2.73, "nearest_O's_metals": "In at 2.16 Å (6 O), In at 2.21 Å (6 O)", "Bader_charge_e": 0.56}], "atoms_within_3.5_Å_of_the_moving_H_xyz": "H 0.00 0.00 0.00; O 0.23 -0.78 -0.54; O -0.79 0.57 1.61; Zn -2.07 0.08 0.11; O 1.52 1.70 0.35; In 2.28 -0.13 -0.58; Zn 0.62 -1.42 1.98; Al 0.23 2.07 1.44; In -0.26 -0.63 -2.69; O -2.26 -0.43 -1.95; O 2.48 -1.12 1.34; O -0.44 2.00 -2.44; O -0.49 -2.84 1.45; O 1.81 -0.58 -2.73; O -2.94 1.77 -0.43", "imaginary_wavenumber_cm⁻¹": 144}, "end": {"hydrogen_is": "a hydroxyl", "hydrogen": [{"nearest_O_Å": 0.992, "next_O_Å": 1.79, "between_those_O_Å": 2.73, "nearest_O's_metals": "Zn at 2.01 Å (4 O), Zn at 2.01 Å (4 O), In at 2.34 Å (6 O)", "Bader_charge_e": 0.6}]}, "end_over_the_start_eV": {"r²SCAN": 0.1, "HSE06": 0.16, "DD-PBE0": 0.18, "HISS": 0.27, "HSE06, relaxed": 0.17}, "barrier_eV": {"r²SCAN": 0.73, "HSE06": 0.75, "DD-PBE0": 0.76, "HISS": 0.77, "HSE06, relaxed": 0.75}, "barrier's_range_across_methods": {"eV": 0.04, "percent_of_their_mean": 6}, "zero-point_change_eV": -0.03, "rates": {"100 °C": {"prefactor_THz": 14.0, "log10_of_the_rate_per_second": {"r²SCAN": 3.3, "HSE06": 3.0, "DD-PBE0": 2.9, "HISS": 2.7, "HSE06, relaxed": 3.0}, "range_in_decades": 0.6, "H's_rate_over_D's": 1.0}, "250 °C": {"prefactor_THz": 14.0, "log10_of_the_rate_per_second": {"r²SCAN": 6.1, "HSE06": 5.9, "DD-PBE0": 5.9, "HISS": 5.7, "HSE06, relaxed": 5.9}, "range_in_decades": 0.4, "H's_rate_over_D's": 1.0}, "400 °C": {"prefactor_THz": 14.0, "log10_of_the_rate_per_second": {"r²SCAN": 7.7, "HSE06": 7.5, "DD-PBE0": 7.5, "HISS": 7.4, "HSE06, relaxed": 7.5}, "range_in_decades": 0.3, "H's_rate_over_D's": 1.0}}}, {"hop": "the proton moves to another O", "saddles_on_the_way": 3, "H_moves_Å": [2.49], "film's_change": {"furthest_move": "Zn by 1.29 Å", "move_over_0.5_Å": "1 Zn and 2 O", "bonds_broken": "2 Zn–O", "bonds_made": "1 In–O and 3 Zn–O"}, "saddle": {"its_unstable_mode_moves_most": "H", "hydrogen": [{"nearest_O_Å": 1.133, "next_O_Å": 1.33, "between_those_O_Å": 2.45, "nearest_O's_metals": "In at 2.16 Å (5 O), In at 2.19 Å (5 O), In at 2.33 Å (5 O)", "Bader_charge_e": 0.6}], "atoms_within_3.5_Å_of_the_moving_H_xyz": "H 0.00 0.00 0.00; O 0.07 -1.01 0.51; O 0.13 1.09 -0.75; Zn 1.86 0.51 -1.33; In -0.32 -1.83 -1.64; In 0.40 2.34 0.99; O 2.46 0.68 0.52; In 1.59 -0.62 1.98; O -1.67 1.91 0.86; In -1.89 1.51 -1.21; O -1.80 -0.42 -2.04; In -1.73 -1.89 1.39; O 1.55 -1.12 -2.39; O 0.86 1.23 2.75; O -1.69 -2.89 -0.46", "imaginary_wavenumber_cm⁻¹": 379}, "end": {"hydrogen_is": "a hydroxyl", "hydrogen": [{"nearest_O_Å": 1.0, "next_O_Å": 1.69, "between_those_O_Å": 2.66, "nearest_O's_metals": "Zn at 1.97 Å (5 O), In at 2.18 Å (5 O), In at 2.24 Å (6 O)", "Bader_charge_e": 0.59}]}, "end_over_the_start_eV": {"r²SCAN": 0.63, "HSE06": 0.68, "DD-PBE0": 0.7, "HISS": 0.76, "HSE06, relaxed": 0.68}, "barrier_eV": {"r²SCAN": 0.85, "HSE06": 0.93, "DD-PBE0": 0.95, "HISS": 1.05, "HSE06, relaxed": 0.92}, "barrier's_range_across_methods": {"eV": 0.2, "percent_of_their_mean": 22}, "zero-point_change_eV": -0.13, "rates": {"100 °C": {"prefactor_THz": 410.0, "log10_of_the_rate_per_second": {"r²SCAN": 3.1, "HSE06": 2.1, "DD-PBE0": 1.7, "HISS": 0.4, "HSE06, relaxed": 2.2}, "range_in_decades": 2.8, "H's_rate_over_D's": 2.6}, "250 °C": {"prefactor_THz": 150.0, "log10_of_the_rate_per_second": {"r²SCAN": 6.0, "HSE06": 5.3, "DD-PBE0": 5.0, "HISS": 4.0, "HSE06, relaxed": 5.3}, "range_in_decades": 2.0, "H's_rate_over_D's": 2.0}, "400 °C": {"prefactor_THz": 91.0, "log10_of_the_rate_per_second": {"r²SCAN": 7.6, "HSE06": 7.0, "DD-PBE0": 6.8, "HISS": 6.1, "HSE06, relaxed": 7.1}, "range_in_decades": 1.5, "H's_rate_over_D's": 1.7}}}, {"hop": "the proton moves to another O", "saddles_on_the_way": 3, "at_the_highest": "H turns on its O", "H_moves_Å": [4.31], "film's_change": {"furthest_move": "Zn by 1.33 Å", "move_over_0.5_Å": "2 Zn and 1 O", "bonds_broken": "1 Zn–O", "bonds_made": "4 Zn–O"}, "saddle": {"its_unstable_mode_moves_most": "H", "hydrogen": [{"nearest_O_Å": 0.967, "next_O_Å": 2.17, "between_those_O_Å": 3.05, "nearest_O's_metals": "Al at 1.78 Å (4 O), Zn at 2.13 Å (5 O)", "Bader_charge_e": 0.54}], "atoms_within_3.5_Å_of_the_moving_H_xyz": "H 0.00 0.00 0.00; O 0.20 0.91 0.28; Al -1.26 1.15 1.28; O -1.19 -1.42 -1.12; In 0.86 -1.65 -1.30; Zn 1.10 1.68 -1.49; O -2.01 -0.49 1.42; O 1.13 -2.19 0.80; O 2.06 -0.04 -1.73; Zn -0.77 -2.28 1.48; Zn -2.98 -1.08 -0.36; O -2.16 2.35 0.42; Zn 1.39 1.81 2.47; O -0.76 1.52 2.93; O 1.51 -0.03 3.15", "imaginary_wavenumber_cm⁻¹": 433}, "end": {"hydrogen_is": "a hydroxyl", "hydrogen": [{"nearest_O_Å": 0.976, "next_O_Å": 2.08, "between_those_O_Å": 3.03, "nearest_O's_metals": "Al at 1.80 Å (4 O), Zn at 2.24 Å (5 O), In at 2.49 Å (6 O)", "Bader_charge_e": 0.6}]}, "end_over_the_start_eV": {"r²SCAN": 0.29, "HSE06": 0.39, "DD-PBE0": 0.41, "HISS": 0.49, "HSE06, relaxed": 0.4}, "barrier_eV": {"r²SCAN": 0.9, "HSE06": 0.96, "DD-PBE0": 0.98, "HISS": 1.09, "HSE06, relaxed": 0.96}, "barrier's_range_across_methods": {"eV": 0.2, "percent_of_their_mean": 20}, "zero-point_change_eV": -0.07, "other_saddles_that_slow_it": [{"over_r²SCAN's_highest_eV": {"r²SCAN": -0.17, "HSE06": -0.21, "DD-PBE0": -0.23, "HISS": -0.32}, "imaginary_wavenumber_cm⁻¹": 144, "zero-point_change_eV": -0.03, "prefactor_THz": {"100 °C": 14.0, "250 °C": 14.0, "400 °C": 14.0}}], "rates": {"100 °C": {"prefactor_THz": 92.0, "log10_of_the_rate_per_second": {"r²SCAN": 1.8, "HSE06": 0.9, "DD-PBE0": 0.7, "HISS": -0.8, "HSE06, relaxed": 0.9}, "range_in_decades": 2.6, "H's_rate_over_D's": 1.3}, "250 °C": {"prefactor_THz": 74.0, "log10_of_the_rate_per_second": {"r²SCAN": 5.2, "HSE06": 4.6, "DD-PBE0": 4.4, "HISS": 3.4, "HSE06, relaxed": 4.6}, "range_in_decades": 1.8, "H's_rate_over_D's": 1.2}, "400 °C": {"prefactor_THz": 70.0, "log10_of_the_rate_per_second": {"r²SCAN": 7.0, "HSE06": 6.6, "DD-PBE0": 6.4, "HISS": 5.7, "HSE06, relaxed": 6.6}, "range_in_decades": 1.4, "H's_rate_over_D's": 1.2}}, "notes": ["Its rates, and H's over D's (in r²SCAN), count the other saddle given too, while the barrier and the prefactor beside them are those of r²SCAN's highest alone. A height over it is from single points at both saddles, as the search left them, with spin tested only at a narrow gap. Relaxed HSE06 takes HSE06's."]}]}, {"charge": "−1", "start": {"hydrogen_is": "H on metal", "hydrogen": [{"nearest_O_Å": 2.678, "its_metals": "Zn at 1.70 Å (3 O), In at 2.03 Å (5 O)", "Bader_charge_e": -0.48}]}, "search": "22 relaxations at neighbouring places, 14 NEBs and 17 saddles", "ionising": "It can give electrons to the conduction band, as it becomes a hydroxyl. In r²SCAN the lowest such way found has its top 1.29 eV over the start. That is only an upper bound, and has no rate, since the band lies well over its true edge at this k-point.", "hops": [{"hop": "H moves among the metals", "saddles_on_the_way": 1, "H_moves_Å": [4.25], "film's_change": {"furthest_move": "Zn by 1.08 Å", "move_over_0.5_Å": "2 Zn and 1 O", "bonds_broken": "1 Zn–O", "bonds_made": "3 Zn–O"}, "saddle": {"its_unstable_mode_moves_most": "H", "hydrogen": [{"nearest_O_Å": 2.402, "its_metals": "Zn at 1.74 Å (4 O), In at 1.96 Å (5 O)", "Bader_charge_e": -0.45}], "atoms_within_3.5_Å_of_the_moving_H_xyz": "H 0.00 0.00 0.00; Zn -0.15 0.70 1.59; In -1.10 -1.57 -0.40; O -1.21 -1.03 1.80; O 1.45 1.75 0.83; O -0.14 -1.00 -2.24; In -0.50 1.00 -2.72; In 1.98 -0.91 -2.04; O -2.96 -0.38 -0.41; O 1.50 1.24 -2.44; O -1.99 1.89 -1.63; O -0.20 -3.33 0.67", "imaginary_wavenumber_cm⁻¹": 108}, "end": {"hydrogen_is": "H on metal", "hydrogen": [{"nearest_O_Å": 2.547, "its_metals": "Zn at 1.58 Å (3 O)", "Bader_charge_e": -0.4}]}, "end_over_the_start_eV": {"r²SCAN": 0.85, "HSE06": 0.82, "DD-PBE0": 0.81, "HISS": 0.81, "HSE06, relaxed": 0.83}, "barrier_eV": {"r²SCAN": 1.09, "HSE06": 1.08, "DD-PBE0": 1.09, "HISS": 1.17, "HSE06, relaxed": 1.1}, "barrier's_range_across_methods": {"eV": 0.1, "percent_of_their_mean": 9}, "zero-point_change_eV": -0.02, "rates": {"100 °C": {"prefactor_THz": 6.1, "log10_of_the_rate_per_second": {"r²SCAN": -1.9, "HSE06": -1.8, "DD-PBE0": -1.9, "HISS": -3.1, "HSE06, relaxed": -2.1}, "range_in_decades": 1.3, "H's_rate_over_D's": 1.1}, "250 °C": {"prefactor_THz": 6.2, "log10_of_the_rate_per_second": {"r²SCAN": 2.3, "HSE06": 2.4, "DD-PBE0": 2.3, "HISS": 1.5, "HSE06, relaxed": 2.2}, "range_in_decades": 0.9, "H's_rate_over_D's": 1.1}, "400 °C": {"prefactor_THz": 6.2, "log10_of_the_rate_per_second": {"r²SCAN": 4.6, "HSE06": 4.7, "DD-PBE0": 4.6, "HISS": 4.0, "HSE06, relaxed": 4.5}, "range_in_decades": 0.7, "H's_rate_over_D's": 1.1}}}]}], "note_on_the_runs": "A run of rough relaxations has up to four, with the time of all and the steps of the longest.", "run_times": ["rough r²SCAN relaxations of a search, in our DFT code, 10 runs (155 atoms): 330 to 1,983 s each on 4 vCPUs (AMD EPYC, Intel Xeon).", "rough r²SCAN bands, with their saddles and descents, in our DFT code, 58 runs (155 atoms): 182 to 5,069 s each on 4 vCPUs (AMD EPYC, Intel Xeon).", "r²SCAN saddle search and single point, in our DFT code, 5 runs (155 atoms): 200 to 541 s each on 8 vCPUs (AMD EPYC, AMD EPYC 9755, Intel Xeon).", "single points in HSE06, DD-PBE0, HISS, with the search for lower states, in our DFT code, 8 runs (155 atoms): 36 to 44 s each on one H100.", "HSE06 saddle search and single point, in our DFT code, 4 runs (155 atoms): 25 to 33 s each on one H100.", "r²SCAN relaxation and single point, in our DFT code, 4 runs (155 atoms): 125 to 780 s each on 8 vCPUs (AMD EPYC, Intel Xeon).", "HSE06 relaxation and single point, in our DFT code, 4 runs (155 atoms): 21 to 23 s each on one H100.", "the whole cell's rough r²SCAN force constants, by finite differences, in our DFT code, 7 runs (155 atoms): 144 to 156 s each on one H100.", "single points in r²SCAN, HSE06, DD-PBE0, HISS, with the search for lower states, in our DFT code, 3 runs (155 atoms): 38 to 55 s each on one H100."]}